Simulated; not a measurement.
{"formula": "Y3CoAl3Ge2", "space_group": "P-62m", "property": "relaxed structure and formation energy", "method": {"name": "r²SCAN", "program": "dft", "known_error": "On alloys and other crystals with few anions or none in our tests, it missed measured formation enthalpies by 0.05 eV per atom and volumes by 1.5% on average. Its competing phases and elements may have used any of our builds. Put on one zero, their energies agreed within 0.13 meV per atom in nine of ten, but about one magnetic run in fifty ended in another state."}, "notes": ["A learned potential took the relaxation's first steps, and DFT finished it. No distortion of lower symmetry was looked for, except any that an order of spins or orbitals brings, so the crystal may be unstable against one.", "The hull is built from a list of measured and predicted phases of these elements, in the same method. Most of those were relaxed by a learned potential and then loosely by DFT, which in a few left the potential's cell as it was.", "In our tests the cohesive energies of 22 transition metals missed by 0.4 eV per atom on average, and a compound carries its elements' errors in proportion.", "The states at the Fermi level are averaged over about 0.1 eV.", "The formation energy is relative to hcp Y (ferromagnetic in r²SCAN, unlike the real metal; the moments lower that metal by about 40 meV per Y atom), ferromagnetic fcc Co (lower in r²SCAN than its usual form), fcc Al and diamond Ge.", "Our list of phases has no other structure of this formula, so none was compared.", "r²SCAN puts the magnetic metals Cr, Fe and Co too low in energy beside many of their compounds, so one that has been made can seem unstable, most of all where that element is among its competing phases. In our tests, the formation energies of CoSb, Co₂P, Zr₂Co, HfCo₂, FeGe, FeSi and Cr₃Si lay about 0.1 to 0.2 eV per atom above measured ones, but those of Pt's alloys with Cr or Fe (CrPt₃, FePt, FePt₃ and Fe₃Pt) lay about as far below."], "values": {"formation_energy_eV_per_atom": -0.774, "energy_above_hull_meV_per_atom": 0, "cohesive_energy_eV_per_atom": 4.73, "band_gap_eV": 0.0, "states_at_fermi_level_per_eV_per_atom": 0.27, "unenhanced_sommerfeld_coefficient_mJ_per_K2_per_mol_of_atoms": 0.63, "density_g_per_cm3": 5.32, "volume_Å3_per_atom": 19.15, "magnetic_order": "none", "dimensions_of_bonding": 3, "is_polar": false, "nearest_neighbours_Å": {"Co–Al": 2.6, "Al–Ge": 2.76, "Y–Co": 2.78}, "neighbours": {"Y": "1 Co at 2.78 Å, 4 Ge at 2.96 Å, 6 Al (4 at 3.19 and 2 at 3.31 Å) and 4 Y at 3.65 Å", "Co": "6 Al at 2.60 Å and 3 Y at 2.78 Å", "Al": "2 Co at 2.60 Å, 2 Al at 2.70 Å, 2 Ge at 2.76 Å and 6 Y (4 at 3.19 and 2 at 3.31 Å)", "Ge": "3 Al at 2.76 Å and 6 Y at 2.96 Å"}, "shortest_distances_of_other_pairs_Å": {"Ge–Ge": 3.99}, "lowest_mixture_of_other_formulas": [{"formula": "Y4Ge3", "space_group": "I-43d", "share_of_atoms": 0.398, "formation_energy_eV_per_atom": -1.013, "structure_is_by_analogy": true}, {"formula": "Y3Co4Al12", "space_group": "P6_3/mmc", "share_of_atoms": 0.344, "formation_energy_eV_per_atom": -0.545, "structure_is_by_analogy": true}, {"formula": "Y2CoAl4Ge2", "space_group": "I4/mmm", "share_of_atoms": 0.233, "formation_energy_eV_per_atom": -0.683, "structure_is_by_analogy": true}, {"formula": "CoAl", "space_group": "Pm-3m", "share_of_atoms": 0.026, "formation_energy_eV_per_atom": -0.537, "structure_is_from": "the Materials Project"}], "energy_above_that_mixture_meV_per_atom": -11}, "structure": {"cell": {"a": 6.916, "c": 4.162}, "sites": [["Y", "3f", 0.4024, 0, 0], ["Co", "1a", 0, 0, 0], ["Al", "3g", 0.7746, 0, 0.5], ["Ge", "2d", "1/3", "2/3", 0.5]], "relaxed_in": "r²SCAN", "before_relaxation": {"source": "a calculated one from the Alexandria database", "space_group": "P-62m", "cell": {"a": 6.954, "c": 4.166}, "sites": [["Y", "3f", 0.4026, 0, 0], ["Co", "1a", 0, 0, 0], ["Al", "3g", 0.774, 0, 0.5], ["Ge", "2d", "1/3", "2/3", 0.5]]}}, "notes_on_the_results": {"notes": ["The relaxed crystal is itself among the listed phases, one built by analogy with a form of Er₃CoAl₃Ge₂.", "No lower state came from starting with parallel or opposed spins. The first, coarse run had moments, which died in the relaxation."]}, "run_times": {"relaxation_and_ground_state": ["The learned potential PET-OMat, first guess at the structure, which DFT may not use (9 atoms): 11 s on 4 vCPUs (AMD EPYC).", "r²SCAN single point, 10 runs: from 8 s (9 atoms, 250 k-points, light settings) to 48 s (18 atoms, 5×5×5 k-mesh, spin-polarised, light settings) on 4 vCPUs (AMD EPYC), summing to 2.9 min.", "r²SCAN single point, 2 runs (18 atoms, spin-polarised, light settings): 27 s (162 k-points) and 32 s (180 k-points) on 16 vCPUs (AMD EPYC).", "r²SCAN relaxation, 3 runs (9 atoms): from 12 s (588 k-points, 4 steps) to 19 s (324 k-points, spin-polarised, 5 steps) on 16 vCPUs (AMD EPYC), summing to 48 s.", "r²SCAN single point with band energies (9 atoms, 360 k-points, bands at 134 k-points): 11 s on 16 vCPUs (AMD EPYC).", "Together these used 44 vCPU-minutes."]}}